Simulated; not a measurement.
{"formula": "Hf3Zr2In3", "space_group": "Pmmm", "property": "orbital make-up of the electronic states", "method": {"name": "r²SCAN, with Löwdin's projections of the states", "program": "our DFT code", "known_error": "In our tests on 61 crystals, our DFT code and VASP agreed within 0.05 eV on a centre and 1 point on a share nine times in ten, but another choice of orbitals often changes a share by 10 to 60% of itself, and typically moves a centre by 0.1 eV, or by 0.3 for an early metal's d and 0.7 for a metal's p."}, "notes": ["Our DFT code projects the states on free atoms' orbitals, made orthogonal by Löwdin's method, and our own script averages over energy, so counts and shares are approximate.", "A shell's centre is the mean energy of the middle 80% of its filled states, over all its element's atoms, and its marks are the means around their 10% and 90% points. Its count includes its share of the bonds, so a formally empty shell has one too.", "Energies are from the Fermi level, and states are counted down to −17 eV. A shell may have gaps between its marks, so its centre is a mean and needn't be a level. Weight in a distant band can pull a mark far out, and the centre too.", "Densities of states are of both spins, and are converged to about 5%, except beside narrow peaks and in dips. Those at the Fermi level are averaged over about 0.1 eV, so beside a steep edge they take in its tail.", "The rest of the states lies in shells that aren't named, such as most elements' outer s, or in no orbital, as between the atoms. Most metals' empty p shells aren't projected on, so their neighbours' counts and shares take in part of that weight.", "These states are calculated without spin–orbit coupling, which would split Hf 5d and In 5p."], "values": {"filled_shells": {"Hf 5d": {"electrons_per_atom": 3.0, "centre_eV": -1.52, "lower_mark_eV": -4.4, "upper_mark_eV": -0.3}, "Zr 4d": {"electrons_per_atom": 3.2, "centre_eV": -1.47, "lower_mark_eV": -4.2, "upper_mark_eV": -0.3}, "In 5s": {"electrons_per_atom": 1.0, "centre_eV": -6.2, "lower_mark_eV": -8.3, "upper_mark_eV": -3.1}, "In 5p": {"electrons_per_atom": 2.3, "centre_eV": -2.73, "lower_mark_eV": -6.1, "upper_mark_eV": -0.7}}, "states_at_the_fermi_level_per_eV_per_atom": 0.81, "mean_states_per_eV_per_atom_in_ranges_from_the_fermi_level": {"−1.5 to 0 eV": 0.88, "−0.3 to 0 eV": 0.89, "0 to 0.3 eV": 0.71, "0 to 1.5 eV": 0.63}, "shares_at_the_fermi_level_percent": {"Hf 5d": 43, "Zr 4d": 31, "In 5p": 17, "In 5s": 1, "the rest": 8}, "states_at_the_fermi_level_per_eV_per_atom_of_its_element": {"Hf 5d": 0.94, "Zr 4d": 0.99, "In 5s": 0.028, "In 5p": 0.36}}, "structure": {"cell": {"a": 4.382, "b": 4.383, "c": 9.098}, "sites": [["Hf", "1a", 0, 0, 0], ["Hf", "2r", 0, 0.5, 0.2475], ["Zr", "2s", 0.5, 0, 0.2503], ["In", "1c", 0, 0, 0.5], ["In", "1f", 0.5, 0.5, 0], ["In", "1h", 0.5, 0.5, 0.5]], "relaxed_in": "r²SCAN", "starting_structure": "a calculated one from the Alexandria database"}, "ground_state": {"method": "r²SCAN", "program": "our DFT code", "energy_above_hull_meV_per_atom": 28, "magnetic_order": "none"}, "notes_on_the_results": {"notes": ["Within 1.5 eV of the Fermi level the density of states, per eV and atom and averaged over about 0.1 eV, is highest (1.18) at −0.55 eV. It stays above half of that from −1.03 to +0.28 eV. Within 1.5 eV of the Fermi level it is lowest (0.48) at −1.10 eV."]}, "run_times": {"this_property": ["Our DFT code, r²SCAN single point with density of states (8 atoms, 256 k-points, 1,800-point k-mesh for the density of states): 27 s on 16 vCPUs (AMD EPYC)."]}}